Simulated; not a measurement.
{"material": "amorphous C₄₉H₂₄Si₁₇N₁₀ at 1.893 g/cm³", "family": "covalent amorphous films", "design": {"base": "C", "second": "N", "second_percent": 10, "third": "Si", "third_percent": 17, "fourth": "H", "fourth_percent": 24, "packing": 70}, "nominal_atomic_percent": {"C": 49.0, "H": 24.0, "N": 10.0, "Si": 17.0}, "method": "One cell of this glass, which learned potentials quenched from the melt and DFT then relaxed. One cell's values scatter about the glass's. Springs hindered gas molecules from forming while it was hot, and where there is Si they also hinder any O from bonding to C or H. The density is an input. So fast a quench leaves far more dangling bonds than a real film has, and the composition may really crystallise or unmix. VASP then calculated the cells in r²SCAN+rVV10 at one k-point, without spin. A cell counts as relaxed if no force is over 0.15 eV/Å. A learned potential proposes how the ions follow a strain or a field, and directions in which it slides are pinned. That can leave one cell's modulus a fifth too high. The moduli are Voigt's averages, an upper bound. Neighbours are counted within 0.4 Å of the sum of their covalent radii but not across four-membered rings, and their means are over the atoms other than hydrogen. The mean bond length averages each kind of bond's median, and leaves out bonds to hydrogen. The formation energy is from the elements' crystals and molecules, whose runs had their own cutoff and k-meshes, with no correction. The electrons' responses are plain r²SCAN's. The spectrum is of independent electrons on a finer mesh, with the empty bands raised by HSE06's shift. The index is at 633 nm, from ε∞ in a finite field, with that spectrum's dispersion. A defect's absorption can pull a cell's index below √ε∞.", "check_against_measurements": {"summary": "Against measurements on deposited films, at their measured densities, this method's mean error, and its root-mean-square error in a change, were: Young's modulus 15% high and 31% (9 cases, and 4 with no value); index 31% high and 76% (10 cases, and 7 with no value); dielectric constant κ 4% low and 23% (13 cases, and 1 with no value). Over amorphous materials of all sorts, they were 1% high and 2% for 50 bond lengths, and 1% high and 13% for 53 coordination numbers. The index did no better than predicting no change. No formation energy or thermal conductivity was compared.", "properties": {"Young's modulus": {"bar": "missed, with an error in a change of 31%, against a bar of 22% and 143% for predicting no change", "least_change_taken_as_resolved": "37%"}, "dielectric constant κ": {"bar": "missed, with an error in a change of 23%, against a bar of 15% and 40% for predicting no change", "least_change_taken_as_resolved": "27%"}, "mean bond length": {"bar": "missed, with an error in a change of 2.7% among films, against a bar of 2% and 22% for predicting no change", "least_change_taken_as_resolved": "4%"}, "mean coordination number": {"bar": "missed, with an error in a change of 13% (15% among films), against a bar of 10% and 69% for predicting no change", "least_change_taken_as_resolved": "17%"}}, "failed": {"refractive index": "an error in a change of 76%, against a bar of 3.5% and 18% for predicting no change"}}, "atoms_in_the_cell": {"C": 58, "H": 28, "N": 12, "Si": 20}, "density_g_per_cm3": 1.893, "youngs_modulus_gpa": 108.93, "mean_coordination": 3.311, "mean_bond_length_angstrom": 1.637, "formation_energy_ev_per_atom": -0.012, "pressure_gpa": -0.595, "bulk_modulus_gpa": 74.869, "shear_modulus_gpa": 43.312, "hse06_gap_between_levels_at_gamma_ev": 1.704, "failures": ["It gave no response to a field. The electrons didn't reach self-consistency."], "structure_from_the_learned_potential": {"cubic_cell_side_angstrom": 10.846, "positions_angstrom": {"C": [[4.425, 0.167, 8.47], [8.682, 3.464, 2.271], [10.007, 8.758, 3.552], [0.91, 2.849, 3.746], [7.396, 3.05, 1.634], [3.961, 10.449, 7.316], [8.695, 9.871, 5.203], [0.369, 7.573, 1.742], [8.374, 10.453, 6.481], [7.069, 10.314, 1.673], [4.054, 8.501, 10.725], [2.176, 3.736, 5.674], [3.815, 8.366, 5.317], [3.866, 10.835, 9.83], [2.664, 9.028, 5.768], [4.795, 6.352, 9.933], [3.801, 7.428, 4.311], [6.974, 1.564, 7.187], [1.505, 9.909, 7.684], [2.235, 3.944, 7.16], [3.3, 9.488, 10.13], [5.726, 9.91, 1.145], [5.236, 3.076, 8.046], [5.722, 6.289, 5.276], [0.251, 9.719, 7.06], [9.271, 8.885, 1.264], [3.754, 7.096, 10.286], [10.175, 4.628, 7.924], [7.712, 10.219, 4.227], [0.223, 9.252, 5.717], [8.139, 6.046, 0.627], [5.938, 5.804, 9.602], [4.974, 6.555, 4.188], [9.475, 4.399, 1.747], [10.186, 7.983, 0.819], [6.756, 0.321, 4.889], [7.32, 0.462, 6.286], [1.427, 8.757, 5.147], [9.837, 3.463, 7.021], [5.819, 2.526, 6.693], [0.721, 3.651, 5.036], [9.009, 9.092, 2.625], [1.339, 3.347, 2.592], [8.012, 3.294, 9.409], [5.215, 8.707, 0.761], [1.445, 8.028, 3.921], [1.56, 6.926, 1.322], [9.097, 5.108, 0.514], [9.904, 9.248, 4.871], [10.445, 3.06, 5.884], [2.712, 9.796, 6.966], [8.819, 6.53, 5.802], [2.609, 6.774, 2.212], [7.838, 9.824, 2.904], [0.307, 8.069, 3.08], [0.758, 1.343, 3.809], [2.62, 7.355, 3.494], [1.972, 3.6, 1.484]], "H": [[2.692, 2.81, 5.411], [6.773, 3.918, 1.396], [10.423, 4.652, 2.204], [1.173, 0.951, 4.741], [7.532, 4.275, 4.75], [7.018, 0.551, 1.82], [9.665, 6.359, 5.14], [5.697, 7.789, 1.094], [1.26, 0.866, 2.968], [1.301, 6.481, 7.409], [10.553, 1.037, 3.768], [0.462, 4.683, 4.777], [9.004, 2.94, 3.165], [5.203, 6.107, 3.225], [6.711, 1.292, 4.379], [3.519, 6.304, 1.862], [5.346, 6.722, 6.203], [2.695, 4.512, 5.099], [8.533, 7.576, 5.732], [5.07, 1.927, 6.166], [6.801, 2.449, 2.322], [10.04, 2.143, 5.463], [5.723, 10.796, 4.872], [7.737, 6.225, 1.623], [4.597, 10.582, 6.448], [4.729, 8.514, 5.875], [6.134, 3.287, 5.983], [7.014, 8.247, 10.138]], "N": [[9.715, 1.12, 8.455], [8.915, 6.919, 8.964], [9.028, 0.997, 0.207], [0.929, 8.036, 9.573], [7.374, 5.08, 7.343], [9.298, 9.557, 9.499], [6.216, 1.35, 10.359], [2.754, 2.796, 9.774], [3.631, 1.405, 1.109], [1.081, 0.403, 10.305], [1.465, 5.253, 9.711], [10.812, 3.009, 10.255]], "Si": [[9.614, 4.19, 9.753], [3.672, 2.833, 2.065], [4.953, 0.518, 0.358], [7.685, 2.147, 0.011], [2.64, 1.213, 10.484], [10.056, 8.002, 9.802], [8.605, 2.329, 7.897], [8.923, 5.917, 7.548], [6.548, 4.319, 8.65], [10.438, 1.333, 10.038], [1.601, 9.652, 9.504], [1.127, 5.118, 7.966], [7.465, 6.863, 9.975], [7.305, 5.438, 5.629], [1.502, 3.736, 10.537], [9.551, 10.351, 7.924], [3.396, 3.277, 8.249], [5.8, 1.387, 8.672], [8.563, 10.179, 0.211], [1.903, 6.781, 10.35]]}}, "structure_relaxed_by_dft": {"cubic_cell_side_angstrom": 10.846, "positions_angstrom": {"C": [[4.433, 0.144, 8.482], [8.684, 3.498, 2.247], [9.992, 8.744, 3.544], [0.984, 2.791, 3.76], [7.387, 3.068, 1.63], [3.98, 10.427, 7.328], [8.692, 9.858, 5.204], [0.363, 7.572, 1.723], [8.37, 10.429, 6.495], [7.056, 10.334, 1.705], [4.054, 8.503, 10.753], [2.211, 3.821, 5.661], [3.824, 8.373, 5.296], [3.87, 10.843, 9.846], [2.661, 9.013, 5.768], [4.786, 6.343, 9.958], [3.799, 7.428, 4.296], [6.981, 1.558, 7.197], [1.506, 9.918, 7.67], [2.24, 3.911, 7.165], [3.294, 9.489, 10.158], [5.73, 9.902, 1.168], [5.246, 3.053, 8.085], [5.668, 6.24, 5.296], [0.247, 9.699, 7.056], [9.23, 8.844, 1.259], [3.748, 7.118, 10.264], [10.166, 4.645, 7.916], [7.72, 10.231, 4.231], [0.207, 9.212, 5.723], [8.117, 6.084, 0.588], [5.92, 5.762, 9.638], [4.962, 6.542, 4.187], [9.473, 4.434, 1.708], [10.177, 7.981, 0.802], [6.799, 0.367, 4.88], [7.342, 0.473, 6.293], [1.419, 8.728, 5.149], [9.854, 3.469, 7.006], [5.816, 2.51, 6.709], [0.757, 3.648, 5.014], [8.984, 9.069, 2.618], [1.391, 3.282, 2.593], [8.021, 3.284, 9.422], [5.212, 8.693, 0.801], [1.438, 8.018, 3.911], [1.565, 6.944, 1.295], [9.093, 5.156, 0.476], [9.893, 9.221, 4.869], [10.47, 3.063, 5.87], [2.715, 9.785, 6.964], [8.768, 6.51, 5.77], [2.616, 6.785, 2.189], [7.831, 9.823, 2.911], [0.298, 8.062, 3.065], [0.821, 1.289, 3.873], [2.617, 7.354, 3.474], [2.003, 3.635, 1.491]], "H": [[2.809, 2.968, 5.325], [6.768, 3.934, 1.354], [10.437, 4.663, 2.154], [1.21, 0.936, 4.836], [7.484, 4.222, 4.743], [6.987, 0.566, 1.887], [9.61, 6.35, 5.095], [5.677, 7.765, 1.142], [1.344, 0.768, 3.067], [1.349, 6.444, 7.348], [10.612, 0.994, 3.82], [0.452, 4.656, 4.696], [9.024, 2.97, 3.136], [5.226, 6.114, 3.22], [6.827, 1.345, 4.376], [3.531, 6.319, 1.836], [5.26, 6.639, 6.23], [2.64, 4.698, 5.152], [8.454, 7.552, 5.707], [5.059, 1.91, 6.189], [6.787, 2.487, 2.336], [10.056, 2.146, 5.449], [5.744, 0.059, 4.856], [7.71, 6.269, 1.587], [4.624, 10.563, 6.463], [4.752, 8.535, 5.832], [6.128, 3.278, 6.003], [6.921, 8.279, 10.061]], "N": [[9.714, 1.116, 8.461], [8.879, 6.938, 8.934], [9.039, 0.991, 0.211], [0.914, 8.044, 9.521], [7.357, 5.061, 7.352], [9.283, 9.56, 9.504], [6.232, 1.318, 10.379], [2.74, 2.801, 9.791], [3.613, 1.384, 1.155], [1.082, 0.405, 10.299], [1.458, 5.266, 9.708], [10.814, 3.018, 10.245]], "Si": [[9.617, 4.204, 9.741], [3.616, 2.813, 2.177], [4.942, 0.517, 0.391], [7.695, 2.138, 0.026], [2.649, 1.22, 10.496], [10.043, 8.0, 9.782], [8.62, 2.34, 7.896], [8.902, 5.914, 7.524], [6.569, 4.289, 8.686], [10.448, 1.342, 10.036], [1.605, 9.662, 9.496], [1.123, 5.104, 7.963], [7.423, 6.898, 9.932], [7.267, 5.393, 5.633], [1.497, 3.759, 10.551], [9.549, 10.344, 7.934], [3.406, 3.278, 8.27], [5.811, 1.373, 8.695], [8.566, 10.178, 0.212], [1.901, 6.809, 10.313]]}}, "run_times": ["melt and quenches on learned NEPs in LAMMPS, and an anneal on PET-MAD-S 1.6, 6 runs (118 to 123 atoms): 3,474 to 4,091 s each on 4 vCPUs (Intel Xeon).", "r²SCAN+rVV10 relaxation in VASP, 6 runs (118 to 123 atoms): 332 to 1,405 s each on 16 vCPUs (AMD EPYC, Intel Xeon).", "r²SCAN response to a field in VASP, with no result, 2 runs: 61 to 2,512 s each on 16 vCPUs (Intel Xeon).", "r²SCAN+rVV10 elastic constants in VASP, 6 runs (118 to 123 atoms): 622 to 1,808 s each on 16 vCPUs (AMD EPYC, Intel Xeon).", "HSE06 levels in VASP, 4 runs (118 to 123 atoms): 83 to 126 s each on 16 vCPUs (AMD EPYC, Intel Xeon).", "r²SCAN optical spectrum in VASP, 4 runs (118 to 123 atoms): 294 to 738 s each on 16 vCPUs (Intel Xeon).", "r²SCAN response to a field in VASP, 2 runs (118 to 123 atoms): 1,081 to 1,353 s each on 16 vCPUs (Intel Xeon).", "r²SCAN+rVV10 force constants in VASP, 2 runs (118 to 123 atoms): 641 to 894 s each on 16 vCPUs (AMD EPYC).", "a step, with no result: 10,298 s on 16 vCPUs (AMD EPYC)."]}